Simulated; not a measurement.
{"formula": "Li2BeF4", "space_group": "R-3", "property": "relaxed structure and ground state", "method": {"name": "r²SCAN+rVV10", "program": "dft", "in_general": "The crystal is relaxed with density functional theory in a plane-wave PAW code, using r²SCAN+rVV10, with spin. That is r²SCAN, a meta-GGA functional, with the nonlocal rVV10 term for dispersion forces. DFT starts from a learned potential's guess (PET-MAD or PET-OMat) where that lies near the starting structure, and from the starting structure too where the guess goes far. A few collinear magnetic orders are tried wherever a moment survives, and the relaxation keeps the starting symmetry unless such an order lowers it. All this is at 0 K, for perfectly ordered crystals, without zero-point energy, spin–orbit coupling or a Hubbard U."}, "structure": {"cell": {"a": 13.199, "c": 8.824}, "sites": [["Li", "18f", 0.0181, 0.208, 0.0854], ["Li", "18f", 0.0213, 0.2155, 0.4186], ["Be", "18f", 0.0166, 0.2128, 0.7503], ["F", "18f", 0.0064, 0.3247, 0.7517], ["F", "18f", 0.0769, 0.2044, 0.8965], ["F", "18f", 0.084, 0.211, 0.6062], ["F", "18f", 0.106, 0.216, 0.2528]], "relaxed_in": "r²SCAN+rVV10", "starting_structure": "a measured one from the Crystallography Open Database", "before_relaxation": {"space_group": "R-3", "cell": {"a": 13.29, "c": 8.91}, "sites": [["Li", "18f", 0.0163, 0.2073, 0.0849], ["Li", "18f", 0.0215, 0.2154, 0.4184], ["Be", "18f", 0.0155, 0.2117, 0.7507], ["F", "18f", 0.0059, 0.3232, 0.7514], ["F", "18f", 0.075, 0.2035, 0.8959], ["F", "18f", 0.0818, 0.2092, 0.6077], ["F", "18f", 0.1058, 0.2163, 0.2519]]}}, "values": {"volume_Å3_per_atom": 10.57, "density_g_per_cm3": 2.22, "formation_energy_eV_per_atom": -3.348, "cohesive_energy_eV_per_atom": 4.87, "band_gap_eV": 8.5, "least_direct_gap_eV": 8.5, "magnetic_order": "none"}, "measured": ["Measured at an unlisted temperature: a = 13.290 Å and c = 8.910 Å (Burns and Gordon, Acta Crystallographica 20, 135, 1966; COD 2310361). The relaxed volume is 2.3% smaller. In the measured cell, the relaxed fractional coordinates put every atom within 0.03 Å of its measured place."], "notes_on_the_results": {"notes": ["Relaxed Li₂BeF₄: space group R-3, 42 atoms in the primitive cell, 10.57 Å³ per atom, 2.22 g/cm³", "Neighbours: Li1 and Li2 have 4 F at 1.83 to 1.87 Å [LiF₄ tetrahedron, angles 103 to 118°]. Be has 4 F (2 at 1.55 and 2 at 1.56 Å) [BeF₄ tetrahedron]. F1, F2, F3 and F4 have 1 Be at 1.55 to 1.56 Å and 2 Li at 1.83 to 1.87 Å. The shortest Li–Be distance is 2.93 Å, Li–Li 2.94 Å and Be–Be 3.92 Å.", "Formation energy: −3.348 eV per atom, from bcc Li (space group Im-3m), hcp Be (space group P6_3/mmc) and F₂ molecules.", "Cohesive energy: 4.87 eV per atom, from free atoms. The elements' own are Li 1.62, Be 3.89, F 0.89.", "Magnetism: no moments survive from a start with parallel spins.", "Band gap (r²SCAN+rVV10): 8.50 eV, direct, at Γ. The valence bands are as high at a point near k = (0.07, 0, 0.27), to within 0.01 eV. Here k is in the reciprocal axes of the conventional cell."]}, "run_times": {"this_calculation": ["The learned potential PET-MAD, first guess at the structure, which DFT may not use (42 atoms): 11 s on 4 vCPUs (AMD EPYC).", "r²SCAN+rVV10 single point, 2 runs (42 atoms): 6 s (3×3×3 k-mesh, spin-polarised) and 10 s (5×5×5 k-mesh) on 16 vCPUs (AMD EPYC).", "r²SCAN+rVV10 relaxation (42 atoms, 3×3×3 k-mesh, 5 steps): 5 s on 16 vCPUs (AMD EPYC).", "r²SCAN+rVV10 single point with band energies, 2 runs (42 atoms, 3×3×3 k-mesh): 7 s (bands at 22 k-points) and 21 s (bands at 47 k-points) on 16 vCPUs (AMD EPYC).", "Together these used 14 vCPU-minutes."]}}